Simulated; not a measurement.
{"formula": "Ag6Au5Ga", "space_group": "C2/m", "property": "optical response and colour of a metal", "method": {"name": "r²SCAN", "program": "dft", "known_error": "In our tests on 21 metals, its reflectance near 633 nm missed the measured one by 4 percentage points in the median, but by 19 to 28 in copper, TiN and AuAl₂, and in an earlier test by 38 in VN."}, "notes": ["The spectrum is that of independent particles, without local fields or spin–orbit coupling. The free electrons' damping isn't calculated, but taken as 0.1 eV. The transitions between bands are smeared by 0.1 eV, and their lifetimes, which would smooth peaks and dips, are left out.", "A reflectance is a flat surface's at normal incidence, and the colour is that of its mirror reflection in daylight. They and ε are means over polarisations. The film is free-standing and has that mean ε, and the sunlight is AM1.5G. The sphere is far smaller than the wavelength, and a value for a range is a mean over photon energy.", "r²SCAN puts the filled d bands of Ag and Au too high, so any transitions from them begin too low, in a true metal by some tenths of an eV.", "The lowest plasmon is taken as the first energy at which ε₁ rises through zero with an ε₂ under 2, or under 5 if that zero is sharp."], "structure": {"cell": {"a": 9.644, "b": 8.648, "c": 5.029, "beta": 99.5}, "sites": [["Ag", "4i", 0.2496, 0, 0.742], ["Ag", "8j", 0.2492, 0.3349, 0.7516], ["Au", "2a", 0, 0, 0], ["Au", "4g", 0, 0.3361, 0], ["Au", "4h", 0, 0.1715, 0.5], ["Ga", "2d", 0, 0.5, 0.5]], "relaxed_in": "r²SCAN", "starting_structure": "a calculated one from the Alexandria database"}, "values": {"unscreened_plasma_energy_of_free_electrons_eV": 7.13, "least_unscreened_plasma_energy_over_polarisations_eV": 6.78, "polarisation_of_plasmon_and_onset": "none, as they are those of the mean ε", "lowest_plasmon_eV": null, "interband_onset_eV": null, "reflectance_percent": {"450 nm": 50, "550 nm": 82, "633 nm": 88, "650 nm": 89}, "permittivity_at_633_nm": {"ε1": -16, "ε2": 4.7}, "interband_ε2": {"0.5 eV": 90, "0.75 eV": 37, "1 eV": 21, "1.25 eV": 12, "1.5 eV": 7.6, "2 eV": 3.8, "3 eV": 5.6, "5 eV": 4.2}, "plasmonic_quality_−ε1/ε2_at_633_nm": 3.5, "colour_CIELAB": {"L*": 92, "a*": -4, "b*": 25, "C*": 25}, "sunlight_absorbed_by_an_opaque_piece_percent": 18, "daylight_through_a_10_nm_film_percent": 52, "width_of_hyperbolic_range_eV": 0.0, "absorption_of_a_small_sphere_in_water_um2_per_um3": {"400 to 700 nm": 34, "700 to 1350 nm": 1.3}, "mean_interband_ε2_from_800_to_2500_nm": 27}, "ground_state": {"method": "r²SCAN", "program": "dft", "energy_above_hull_meV_per_atom": 43, "magnetic_order": "none"}, "notes_on_the_results": {"notes": ["The free electrons' plasma energy is 7.13 eV (7.4 nearly perpendicular to the ab plane, 7.2 along b and 6.8 at 4° from a). The mean ε₁ first rises through zero at 6.65 eV, but with an ε₂ of 3.4 that is too damped to count as a plasmon. With such a loss a zero counts only if its width is under a fifth of its energy, and this one's width is more than that energy. The mean ε has no plasmon up to 23 eV.", "Up to 8 eV, the mean ε₂ of the transitions between bands has a local peak of 7.2 at 3.6 eV. It is already over 1 at 0.3 eV, the lowest energy that is looked at, so no onset is given.", "Between 0.5 and 5 eV, a small sphere of it in water absorbs with its most prominent peak at 2.61 eV, where its cross-section for each volume is 63 μm² per μm³ and ε is −3.7 + 3.6i for the polarisation that absorbs most. By 5 eV that cross-section has risen further, to 95. The sphere's plasmon needs ε₁ near −3.5 and a small ε₂.", "From 6.28 eV to 7.22 eV, ε₁ is negative for one polarisation and positive for another. But to count as hyperbolic it has to be larger in size than ε₂ in both, and no such range is 0.05 eV wide. Within that stretch it comes nearest at 6.59 eV, where ε is −0.17 + 3.4i along b and 0.16 + 3.2i along a."]}, "run_times": {"this_property": ["r²SCAN single point with independent-particle optics (12 atoms, 320 k-points, 80-point k-mesh for the optics, 175 bands, k·p interpolation between the k-points): 85 s on 16 vCPUs (Intel Xeon)."]}}